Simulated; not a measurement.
{"formula": "C4H12F3FeN2O4S", "space_group": "P-1", "property": "effective masses", "method": {"name": "r²SCAN+rVV10 without spin–orbit coupling or phonons, as the bare bands' conductivity masses, averaged over each edge's carriers at 300 K", "program": "The DFT code and BoltzTraP2 26.3.1", "known_error": "We have no test on magnets or on bands as narrow as its electrons' and holes', whose masses depend strongly on the functional, and whose real carriers often hop as small polarons."}, "notes": ["A carrier's mass is the harmonic mean over directions.", "The distance to the next band is the least at one k-point, among the states within 0.1 eV of the edge.", "A density-of-states mass is that of one band with both spins which would hold as many carriers.", "The moments are held in their order, which a real crystal may have lost at 300 K. Another order, even of nearly the same energy, can halve or double a heavy mass.", "Values are capped at 50 mₑ. A heavier mass is only rough, and the interpolation's noise can make it far too light.", "Coordinates of k are in the reciprocal axes of the conventional cell.", "The remaining notes are on the crystal's structure and ground state.", "Without a U, the gap in r²SCAN+rVV10 of a compound with moments on an open d shell can be several times too narrow.", "r²SCAN+rVV10 can choose the wrong magnetic order, or give one to a crystal that really has none."], "caution": "Some of these results are doubtful; see the notes after them.", "values": {"electron_mass_mₑ": "over 50", "electron_masses_by_direction_mₑ": {"along a": 23, "at 9° from the normal to the ac plane": "over 50", "at 19° from c": "over 50"}, "electron_density_of_states_mass_mₑ": 13, "effective_density_of_conduction_states_at_300_K_per_cm3": 1.2e+21, "conduction_bottom_at": "zone-boundary point k = (0.5, 0.5, 0)", "distance_to_the_next_conduction_band_of_its_spin_eV": 0.27, "distance_to_the_conduction_bottom_of_the_other_spin_eV": 0.11, "hole_mass_mₑ": "over 50", "hole_masses_by_direction_mₑ": {"at 20° from [11−1]": "over 50", "at 14° from [1−10]": "over 50", "at 10° from c": "over 50"}, "hole_density_of_states_mass_mₑ": 14, "effective_density_of_valence_states_at_300_K_per_cm3": 1.3e+21, "valence_top_at": "zone-boundary point k = (0.5, 0, 0)", "distance_to_the_next_valence_band_of_its_spin_eV": 0.28, "distance_to_the_valence_top_of_the_other_spin_eV": 0.11}, "structure": {"cell": {"a": 7.308, "b": 8.35, "c": 8.479, "alpha": 70.79, "beta": 73.2, "gamma": 69.27}, "sites": [["N", "2i", 0.0776, 0.1496, 0.4329], ["N", "2i", 0.3009, 0.5149, 0.9928], ["H", "2i", 0.0882, 0.1761, 0.3033], ["H", "2i", 0.137, 0.8452, 0.3425], ["H", "2i", 0.1319, 0.2374, 0.4556], ["H", "2i", 0.1581, 0.5939, 0.9824], ["H", "2i", 0.2217, 0.6977, 0.5288], ["H", "2i", 0.2103, 0.9527, 0.6265], ["H", "2i", 0.2484, 0.4578, 0.2593], ["H", "2i", 0.3074, 0.3871, 1.0011], ["H", "2i", 0.3178, 0.6542, 0.1499], ["H", "2i", 0.3589, 0.9606, 0.4167], ["H", "2i", 0.402, 0.5732, 0.7281], ["H", "2i", 0.4102, 0.7243, 0.8311], ["Fe", "1a", 0, 0, 0], ["Fe", "1d", 0.5, 0, 0], ["C", "2i", 0.1339, 0.8309, 0.4754], ["C", "2i", 0.2103, 0.968, 0.4942], ["C", "2i", 0.3476, 0.5168, 0.1518], ["C", "2i", 0.4386, 0.5854, 0.8382], ["O", "2i", 0.0916, 0.1658, 0.7845], ["O", "2i", 0.1095, 0.4509, 0.7845], ["O", "2i", 0.2747, 0.3258, 0.5397], ["O", "2i", 0.4054, 0.1983, 0.7985], ["S", "2i", 0.2187, 0.2907, 0.7256], ["F", "2i", 0.0461, 0.8323, 0.876], ["F", "2i", 0.2726, 0.9109, 0.0417], ["F", "2i", 0.3543, 0.1572, 0.14]], "relaxed_in": "r²SCAN+rVV10", "starting_structure": "a measured one from the Crystallography Open Database"}, "ground_state": {"method": "r²SCAN+rVV10", "program": "dft", "energy_above_hull_meV_per_atom": 128, "magnetic_order": "ferrimagnetic"}, "notes_on_the_results": {"notes": ["The conduction band comes within 0.02 eV of its bottom at a point near k = (0.5, 0.33, 0.21) too.", "Electrons, whose edge lies at the zone-boundary point k = (0.5, 0.5, 0): 22.6 mₑ along a, 29000 at 9° from the normal to the ac plane and 87000 at 19° from c, with a harmonic mean of 68. Their band comes within 0.02 eV of that edge at a point near k = (0.5, 0.33, 0.21), where the gap counts as direct. Their density-of-states mass, that of one band with both spins which would hold as many carriers as all their valleys do, is 13.2 mₑ. At the edge's own wavevector, the next band of its spin lies 0.31 eV higher. Among the states within 0.1 eV of the edge, that vertical distance falls to about 0.27 eV. The other spin's edge lies about 0.11 eV higher.", "The valence band comes within 0.02 eV of its top at a point near k = (0.5, 0.33, 0.21) too.", "Holes, whose edge lies at the zone-boundary point k = (0.5, 0, 0): 78 mₑ at 20° from [11−1], 220 at 14° from [1−10] and 330 at 10° from c, with a harmonic mean of 150. Their band comes within 0.02 eV of that edge at a point near k = (0.5, 0.33, 0.21), where the gap counts as direct. Their density-of-states mass, that of one band with both spins which would hold as many carriers as all their valleys do, is 14.2 mₑ. At the edge's own wavevector, the next band of its spin lies 0.33 eV lower. Among the states within 0.1 eV of the edge, that vertical distance falls to about 0.28 eV. The other spin's edge lies about 0.11 eV lower.", "HSE06 puts the conduction bottom at zone-boundary point k = (0.5, 0.5, 0.5), so the electrons' masses may differ from these.", "HSE06 puts the valence top at zone-boundary point k = (0.5, 0.5, 0.5), so the holes' masses may differ from these.", "The gap of these bands, 2.05 eV, is well under HSE06's, 3.99, but HSE06 can overstate the gaps of such compounds, so either may be the nearer.", "The remaining notes are on the crystal's structure and ground state.", "Its opposed Fe moments are equal, as in an antiferromagnet, and it counts as ferrimagnetic only because no symmetry relates their sites."]}, "run_times": {"this_property": ["r²SCAN+rVV10 single point with band energies, 5 runs (54 atoms, 100 k-points, spin-polarised): from 43 s (bands at 1 k-point) to 2.6 min (bands at 320 k-points) on 16 vCPUs (AMD EPYC), summing to 7.7 min.", "BoltzTraP2, band interpolation and Boltzmann transport (54 atoms, 15 bands, 74 irreducible k-points): 6 s on 4 vCPUs (AMD EPYC).", "Together these used 2.1 vCPU-hours."]}}